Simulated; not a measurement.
{"formula": "InAlAs2", "space_group": "P-4m2", "property": "point defect", "of": {"defect": "In on Al's site"}, "method": {"name": "DD-RSH-CAM supercell at one k-point, with the atoms held where r²SCAN+rVV10 left them after a search in PBEsol, and corrected for its size", "program": "VASP 6.6.1, with our DFT code for the band gap and the permittivities, and pydefect 0.10.1 for the correction", "known_error": "This sort of defect wasn't checked systematically, but donors' levels deeper than 0.1 eV were 0.4 eV from measured ones on average, and anion vacancies' 0.2 eV."}, "notes": ["Charges from +2 to −2 were calculated, in a supercell of 48 atoms whose images lie 11.0 Å apart. There, at one mean-value k-point, away from Γ, VASP relaxed 16 defect structures with PBEsol, and then, with r²SCAN+rVV10, the best at each charge that the defect held. A relaxation stops, often at its first step in the second functional, once it is predicted to gain under 4 meV more in the first or 8 meV in the second, and that gain is counted. One that runs out of steps may have up to 50 meV left. The size correction (after Kumagai and Oba) uses a static permittivity of 12.1 to 12.3 by axis.", "An electron that might trap itself beside it wasn't sought. Only the nearest neighbours are listed, so longer bonds may be left out.", "The remaining notes are on the crystal's structure and ground state.", "The gap in r²SCAN+rVV10 is typically 20 to 30% too narrow, by our tests."], "caution": "The crystal's structure or ground state is in some doubt; see the notes after the results.", "structure": {"cell": {"a": 4.144, "c": 5.875}, "sites": [["In", "1a", 0, 0, 0], ["Al", "1c", 0.5, 0.5, 0.5], ["As", "2g", 0, 0.5, 0.2714]], "relaxed_in": "r²SCAN+rVV10", "starting_structure": "a calculated one, made by putting other elements into a structure from the Materials Project or the Crystallography Open Database and relaxing it with the learned potential PET-OMat"}, "values": {"host_band_gap_eV": 1.68, "stable_charges": [0], "transition_levels": []}, "ground_state": {"method": "r²SCAN+rVV10", "program": "our DFT code", "energy_above_hull_meV_per_atom": 12, "magnetic_order": "none"}, "notes_on_the_results": {"notes": ["VASP then ran DD-RSH-CAM on two of the defect's structures and on the perfect cell, with the atoms held. Those are the states that were stable in r²SCAN or might become so, and the hybrid hasn't tested any other charge. The valence-band top is the perfect cell's highest level, moved by r²SCAN's step from its k-point to the true top, and the gap of 1.7 eV is DD-RSH-CAM's by our DFT code. DD-RSH-CAM's share of exact exchange falls from 100% at short range to 10% at long range, which is the inverse of the crystal's electronic permittivity, and is half way between at 0.4 Å.", "The defect is neutral at every Fermi level, with no level found in the gap. No positive state was found to be stable in the gap (though the crossing (+1/0) lies only 0.28 eV inside the valence band). No negative state was found to be stable in the gap.", "Counting from the valence-band top, the study from r²SCAN+rVV10's energies, in HSE06's gap of 1.5 eV, has no level in the gap.", "At a charge of 0, it has 4 As at 2.62 Å, where Al had 4 As at 2.47 Å.", "The remaining notes are on the crystal's structure and ground state.", "Another structure of this formula, one from Alexandria in space group I-42d, lies 12 meV per atom below the crystal."]}, "run_times": {"this_property": ["Our DFT code, r²SCAN DFPT permittivity and Born charges with their ground state (4 atoms, 216 k-points, 1,000-point k-mesh for the density and further k-points of its own for the field's response): 91 s on 4 vCPUs (AMD EPYC).", "Our DFT code, RPA@r²SCAN dielectric matrix at one q-point with its ground state (4 atoms, 4 k-points, 906 empty bands, 150 eV screening cutoff): 3 s on 16 vCPUs (AMD EPYC).", "Our DFT code, DD-RSH-CAM single point (4 atoms, 245 k-points): 14 s on 16 vCPUs (AMD EPYC).", "Our DFT code, DD-RSH-CAM's screened stand-in single point with band energies (4 atoms, 245 k-points, bands at 4 k-points): 40 s on 16 vCPUs (AMD EPYC).", "Our DFT code, r²SCAN single point, 2 runs (4 atoms): 4 s (96 k-points) and 5 s (392 k-points) on 4 vCPUs (AMD EPYC).", "Our DFT code, r²SCAN single point with band energies, 3 runs (4 atoms): from 3 s (96 k-points, bands at 14 k-points) to 5 s (96 k-points, bands at 78 k-points) on 4 vCPUs (AMD EPYC), summing to 12 s.", "Our DFT code, HSE06 single point with band energies (4 atoms, 245 k-points, bands at 4 k-points): 38 s on 16 vCPUs (AMD EPYC).", "Our DFT code, r²SCAN DFPT Γ-point phonons, permittivity and Born charges with their ground state (4 atoms, 216 k-points, 1,000-point k-mesh for the density and further k-points of its own for the field's response): 79 s on 4 vCPUs (Intel Xeon 6975P-C).", "pydefect, finite-size charge corrections, 16 runs: 2 to 4 s each on 4 vCPUs (AMD EPYC), summing to 44 s.", "Its runs, timed or not, include those on the perfect crystal, and the semilocal search for the defect's structures."]}}